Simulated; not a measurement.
{"formula": "SmCrO3", "space_group": "Pnma", "property": "relaxed structure and ground state", "method": {"name": "SCAN", "program": "VASP 6.6.1", "in_general": "The crystal is relaxed with density functional theory in VASP, a plane-wave PAW code, using SCAN, a meta-GGA functional, with spin. DFT starts from a learned potential's guess (PET-MAD or PET-OMat) where that lies near the starting structure, and from the starting structure too where the guess goes far. A few collinear magnetic orders are tried wherever a moment survives, and the relaxation keeps the starting symmetry unless such an order lowers it. All this is at 0 K, for perfectly ordered crystals, without zero-point energy, spin–orbit coupling, a Hubbard U or long-range dispersion forces. VASP gives the energies, forces and stresses, and our own optimiser moves the atoms and the cell, with the stress corrected for the finite cutoff.", "caveats": ["Sm's empty 4f level may really lie below the conduction band, and narrow the gap.", "Holding 4f in the core can leave false steps in formation energy against La and Lu, which keep it in the valence. We haven't measured them in SCAN. A frozen 4f shell overstates the lanthanides' contraction. In our r²SCAN tests against measured cells, insulators' volumes were typically 2% too large with Pr or Nd and 1 to 2% too small with Dy to Tm, against 0.5% too large with Y, La or Lu.", "Our PAW files hold the 4f electrons of Sm in the core, as those of a trivalent ion, so its 4f moments and levels are left out unless a method treats that shell by name."]}, "notes": ["Sm is calculated as trivalent, with its 4f electrons held in the core, so their moment and levels are left out.", "Holding 4f in the core can leave false steps in formation energy against La and Lu, which keep it in the valence. We haven't measured them in SCAN. A frozen 4f shell overstates the lanthanides' contraction. In our r²SCAN tests against measured cells, insulators' volumes were typically 2% too large with Pr or Nd and 1 to 2% too small with Dy to Tm, against 0.5% too large with Y, La or Lu. Sm's empty 4f level may really lie below the conduction band, and narrow the gap."], "values": {"volume_Å3_per_atom": 11.22, "density_g_per_cm3": 7.41, "formation_energy_eV_per_atom": -3.237, "band_gap_eV": 2.79, "least_direct_gap_eV": 2.84, "magnetic_order_without_4f_moments": "antiferromagnetic", "net_spin_moment_without_4f_moments_μB_per_formula_unit": 0.0, "largest_atomic_spin_moment_without_4f_moments_μB": 2.32}, "structure": {"cell": {"a": 5.504, "b": 7.633, "c": 5.341}, "sites": [["Sm", "4c", 0.0543, 0.25, 0.4868], ["Cr", "4a", 0, 0, 0], ["O", "4c", 0.4755, 0.25, 0.5904], ["O", "8d", 0.2054, 0.5476, 0.7034]], "relaxed_in": "SCAN", "starting_structure": "a calculated one from the Materials Project", "before_relaxation": {"space_group": "Pnma", "cell": {"a": 5.547, "b": 7.654, "c": 5.352}, "sites": [["Sm", "4c", 0.058, 0.25, 0.4856], ["Cr", "4a", 0, 0, 0], ["O", "4c", 0.474, 0.25, 0.5926], ["O", "8d", 0.2038, 0.5486, 0.7014]]}}, "notes_on_the_results": {"notes": ["Relaxed SmCrO₃: space group Pnma, 20 atoms in the primitive cell, 11.22 Å³ per atom, 7.41 g/cm³", "Neighbours: Sm has 8 O at 2.30 to 2.68 Å [1 more O at 3.11 Å]. Cr has 6 O (2 at 1.97, 2 at 1.98 and 2 at 1.99 Å) [CrO₆ octahedron]. O1 has 2 Cr at 1.97 Å (151° apart) and 2 Sm at 2.30 and 2.38 Å. O2 has 2 Cr at 1.98 and 1.99 Å (151° apart) and 3 Sm (1 at 2.34, 1 at 2.54 and 1 at 2.68 Å). The shortest Sm–Cr distance is 3.11 Å, Sm–Sm 3.74 Å and Cr–Cr 3.82 Å.", "Formation energy: −3.237 eV per atom, from rhombohedral Sm (space group R-3m), antiferromagnetic bcc Cr (space group Im-3m) and O₂ molecules.", "Magnetism: antiferromagnetic, with no net moment. Spins are opposed in all of the Cr–Cr pairs at 3.82 Å and in all at 3.83 Å. The spins form alternating (110) layers, 2.2 Å apart. The pairs that O bridges at over 140° are Cr–O–Cr at 3.82 Å (151°) and 3.83 Å (151°), all opposed. The moments within atomic spheres, whose radii are about 0.4 of each atom's shortest bond and so grow with it, are Cr ±2.32 μB. Sm's 4f moment is left out, since its 4f electrons are held in the core.", "This is the lowest state found from 18 collinear starts. On the structure relaxed from parallel spins, rougher runs with fewer k-points give the states these energies in meV per Cr, by the share of Cr–Cr pairs that are opposed: this order (all at 3.82 Å, all at 3.84 Å and none at 5.34 Å), −50; half at 3.82 Å, all at 3.84 Å and none at 5.34 Å, −42; none at 3.82 Å, all at 3.84 Å and none at 5.34 Å, −35; all at 3.82 Å, half at 3.84 Å and none at 5.34 Å, −33; parallel, 0. With each relaxed and with the full k-points, this state lies 51 meV per Cr below parallel spins. The list leaves out further states, from −33 up.", "Band gap (SCAN): 2.79 eV, indirect, from the zone-boundary point k = (0.5, 0, 0.5) to Γ. The least direct gap is 2.84 eV, at Γ. Here k is in the reciprocal axes of the conventional cell."]}, "run_times": {"this_calculation": ["The learned potential PET-OMat, first guess at the structure, which DFT may not use (20 atoms): 10 s on 4 vCPUs (AMD EPYC).", "VASP, SCAN single point, 8 runs (20 atoms, light settings): from 4.9 min (24 k-points) to 12 min (32 k-points, spin-polarised) on 4 vCPUs (AMD EPYC), summing to 74 min.", "VASP, SCAN single point, 15 runs (spin-polarised): from 5.4 min (20 atoms, 24 k-points, light settings) to 16 min (20 atoms, 96 k-points) on 16 vCPUs, summing to 2.7 h.", "The learned potential PET-OMat, finite-difference Hessian to precondition DFT's relaxation, 2 runs (20 atoms): 8 to 16 s each on 4 vCPUs.", "VASP, SCAN relaxation, 2 runs (20 atoms, 24 k-points, spin-polarised, 3 steps): 12 to 16 min each on 16 vCPUs (AMD EPYC).", "VASP, SCAN single point with band energies (20 atoms, 96 k-points, bands at 151 k-points, spin-polarised): 28 min on 16 vCPUs (Intel Xeon).", "Together these used 62 vCPU-hours."]}}